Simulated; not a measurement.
{"formula": "BaAu2O4", "space_group": "I4_1/a", "property": "Seebeck coefficient against doping and temperature", "of": {"carriers": "holes"}, "method": {"name": "Boltzmann equation at a constant relaxation time, on HSE06's bands with spin–orbit coupling, as our own script fitted them to its levels and r²SCAN's", "program": "The DFT code and BoltzTraP2 26.3.1"}, "notes": ["BoltzTraP2 interpolated the bands from 76 k-points that symmetry leaves distinct, and misses further points near the edges by about 2 meV.", "Each mass is that of one parabolic band with as many holes and the same conductivity or Seebeck coefficient.", "The values without an axis are for grains of all orientations side by side.", "While one sign of carrier conducts, the coefficient depends on how the relaxation time changes with energy, and not on its length. The second set of values has scattering in proportion to the density of states, which in doped crystals missed measurements by more, nearly always falling short, and sometimes had the wrong sign.", "Doping only moves the Fermi level in the static crystal's bands, which is crude at 10²¹ per cm³. Phonon drag and polarons are left out, and whether the crystal can be so doped or so heated isn't calculated.", "The remaining notes are on the crystal's structure and ground state.", "In our tests on compounds of Rh, Ir, Pd, Pt or Au with oxygen or a halogen, the gap in r²SCAN was typically 30 to 50% narrower than HSE06's, which may itself be too wide."], "caution": "Some of these results are doubtful; see the notes after them.", "values": {"net_doping_per_cm3": [1e+18, 1e+19, 1e+20, 1e+21], "seebeck_coefficient_microvolt_per_K": {"300 K": [696, 500, 313, 170], "600 K": [818, 620, 423, 232], "900 K": [858, 660, 462, 265]}, "seebeck_coefficient_with_scattering_by_density_of_states_microvolt_per_K": {"300 K": [562, 365, 176, 56], "600 K": [726, 528, 333, 171], "900 K": [808, 610, 413, 230]}, "seebeck_coefficient_by_axis_microvolt_per_K": {"a": {"300 K": [697, 500, 316, 180], "600 K": [824, 626, 429, 238], "900 K": [860, 662, 464, 266]}, "c": {"300 K": [696, 499, 311, 160], "600 K": [812, 614, 416, 226], "900 K": [855, 657, 459, 263]}}, "conductivity_over_relaxation_time_1e18_per_ohm_m_s": {"300 K": [0.0063, 0.063, 0.6, 4.7], "600 K": [0.0043, 0.043, 0.43, 4.0], "900 K": [0.0038, 0.038, 0.38, 3.6]}, "conductivity_over_relaxation_time_by_axis_1e18_per_ohm_m_s": {"a": {"300 K": [0.0049, 0.048, 0.45, 3.6], "600 K": [0.0034, 0.034, 0.34, 3.2], "900 K": [0.0031, 0.031, 0.31, 3.0]}, "c": {"300 K": [0.0093, 0.093, 0.88, 6.9], "600 K": [0.0061, 0.06, 0.6, 5.5], "900 K": [0.0052, 0.052, 0.52, 5.0]}}, "fermi_level_below_the_valence_band_top_eV": {"300 K": [-0.13, -0.07, -0.01, 0.06], "600 K": [-0.35, -0.24, -0.12, 0.01], "900 K": [-0.59, -0.41, -0.23, -0.04]}, "conductivity_mass_in_electron_masses": {"300 K": [4.4, 4.5, 4.7, 6.0], "600 K": [6.5, 6.5, 6.6, 7.0], "900 K": [7.5, 7.5, 7.5, 7.7]}, "seebeck_mass_in_electron_masses": {"300 K": [4.8, 4.9, 5.3, 7.4], "600 K": [6.2, 6.2, 6.2, 6.3], "900 K": [5.6, 5.6, 5.6, 5.5]}, "highest_power_factor_over_relaxation_time_1e10_W_per_m_K2_s": {"300 K": 14, "600 K": 22, "900 K": 26}, "doping_at_that_power_factor_per_cm3": {"300 K": 1e+21, "600 K": 1e+21, "900 K": 1e+21}, "seebeck_coefficient_at_that_power_factor_microvolt_per_K": {"300 K": 170, "600 K": 232, "900 K": 265}, "gap_of_these_bands_eV": 3.02}, "structure": {"origin_choice": 2, "cell": {"a": 6.472, "c": 10.27}, "sites": [["Ba", "4a", 0, 0.25, 0.125], ["Au", "8d", 0, 0, 0.5], ["O", "16f", 0.1491, 0.0153, 0.3291]], "relaxed_in": "r²SCAN", "starting_structure": "a measured one from the Crystallography Open Database"}, "ground_state": {"method": "r²SCAN", "program": "dft", "energy_above_hull_meV_per_atom": 0, "magnetic_order": "none"}, "notes_on_the_results": {"notes": ["The bands are r²SCAN's, corrected by a fit to HSE06's own levels at 35 k-points. Near the edges the fit misses a point that is left out of it by about 4 meV, on average.", "The bands have a gap of 3.02 eV, against a gap of 1.75 eV in r²SCAN with spin–orbit coupling.", "Within 0.3 eV of their top, the valence bands have maxima at Γ (one valley), at Γ (one valley, 0.09 eV lower), at the zone-boundary point k = (0.5, 0.5, 0) (2 valleys, 0.17 eV lower) and at a point near k = (0.22, 0.06, 0) (one valley, 0.27 eV lower). Here k is in the reciprocal axes of the conventional cell. Valleys with a barrier of under 15 meV between them count as one.", "The highest power factor is sought among the dopings of 10¹⁷ to 10²¹ per cm³ that give the coefficient the carriers' own sign, and leave the Fermi level within 0.5 eV of the gap. At 300, 600 and 900 K it is still rising at one of those limits."], "on_the_method": {"known_error": "In our only tests with gaps over 1 eV in r²SCAN, on three oxides and TiCoSb, whose gaps reach 2.2 eV, it fell short of all 14 measured coefficients, typically by a third."}}, "run_times": {"this_property": ["r²SCAN+SOC single point with band energies, 3 runs (14 atoms, 4×4×4 k-mesh): from 14 s (bands at 5 k-points) to 42 s (bands at 101 k-points) on 16 vCPUs (AMD EPYC), summing to 75 s.", "Gaussian-process model of a hybrid's correction to the bands, 3 runs: 1 to 2 s each on 4 vCPUs (AMD EPYC), summing to 4 s.", "HSE06+SOC single point with band energies, 2 runs (14 atoms, 16 k-points, light settings): 2.2 min (bands at 12 k-points) and 3.3 min (bands at 18 k-points) on 16 vCPUs (AMD EPYC).", "BoltzTraP2, band interpolation and Boltzmann transport (14 atoms, 12 bands, 76 irreducible k-points): 5 s on 4 vCPUs (AMD EPYC).", "BoltzTraP2, band interpolation and search for valleys (14 atoms, 12 bands, 76 irreducible k-points): 2 s on 4 vCPUs (AMD EPYC).", "Together these used 1.8 vCPU-hours."]}}